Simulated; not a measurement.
{"formula": "YCo2RhB", "space_group": "P4/mmm", "property": "altermagnetism and spin splitting", "method": {"name": "r²SCAN", "program": "dft", "known_error": "Its classing of a given order agreed with a second analysis for all 137 antiferromagnets in our tests, so it is as sure as the calculated order and structure."}, "notes": ["The remaining notes are on the crystal's structure and ground state.", "r²SCAN puts the magnetic metals Cr, Fe and Co too low in energy beside many of their compounds, so one that has been made can seem unstable, most of all where that element is among its competing phases.", "r²SCAN can give a metal moments that are too large, or that the real one lacks, and can choose the wrong order."], "structure": {"cell": {"a": 4.014, "c": 4.144}, "sites": [["Y", "1a", 0, 0, 0], ["Co", "2e", 0, 0.5, 0.5], ["Rh", "1c", 0.5, 0.5, 0], ["B", "1d", 0.5, 0.5, 0.5]], "relaxed_in": "r²SCAN", "starting_structure": "a calculated one from the Alexandria database"}, "values": {"is_altermagnet": false, "largest_spin_moment_within_a_sphere_μB": 1.22, "best_other_order_less_best_altermagnet_meV_per_magnetic_atom": -103}, "ground_state": {"method": "r²SCAN", "program": "dft", "energy_above_hull_meV_per_atom": 123, "magnetic_order": "antiferromagnetic"}, "notes_on_the_results": {"notes": ["In the calculated order, spins are parallel out to 4.01 Å, and opposed in all of the Co–Co pairs at 4.14 Å and in all at 5.02 Å. The real crystal's pattern can be another.", "It isn't an altermagnet, since a translation takes one spin's atoms to the other's, which makes the two spins' bands the same at every k-point. Of the orders that were searched, the best altermagnet lies 103 meV per Co higher. That compares the best order of each sort on the structure and k-points of the search's rougher runs, and so leaves out what each gains by relaxing."]}}